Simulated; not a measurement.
{"formula": "Sr2Cu3AgSb4", "space_group": "P-4m2", "property": "orbital make-up of the electronic states", "method": {"name": "r²SCAN, with Löwdin's projections of the states", "program": "our DFT code", "known_error": "In our tests on 61 crystals, our DFT code and VASP agreed within 0.05 eV on a centre and 1 point on a share nine times in ten, but another choice of orbitals often changes a share by 10 to 60% of itself, and typically moves a centre by 0.1 eV, or by 0.3 for an early metal's d and 0.7 for a metal's p."}, "notes": ["Our DFT code projects the states on free atoms' orbitals, made orthogonal by Löwdin's method, and our own script averages over energy, so counts and shares are approximate.", "A shell's centre is the mean energy of the middle 80% of its filled states, over all its element's atoms, and its marks are the means around their 10% and 90% points. Its count includes its share of the bonds, so a formally empty shell has one too.", "Energies are from the Fermi level, and states are counted down to −12 eV, or −17 for Sb 5s and Sb 5p. A shell may have gaps between its marks, so its centre is a mean and needn't be a level. Weight in a distant band can pull a mark far out, and the centre too.", "Densities of states are of both spins, and are converged to about 5%, except beside narrow peaks and in dips. Those at the Fermi level are averaged over about 0.1 eV, so beside a steep edge they take in its tail.", "The rest of the states lies in shells that aren't named, such as most elements' outer s, or in no orbital, as between the atoms. Most metals' empty p shells aren't projected on, so their neighbours' counts and shares take in part of that weight.", "The empty d shell of Sr is projected on for the shares, and not for the counts.", "The d shell of Sr is wide enough to take in part of the neighbours' states, so its weight at the Fermi level can be too high.", "These states are calculated without spin–orbit coupling, which would split Sb 5p."], "structure": {"cell": {"a": 4.599, "c": 11.02}, "sites": [["Sr", "2g", 0, 0.5, 0.2432], ["Cu", "1a", 0, 0, 0], ["Cu", "2g", 0, 0.5, 0.6281], ["Ag", "1b", 0.5, 0.5, 0], ["Sb", "1c", 0.5, 0.5, 0.5], ["Sb", "1d", 0, 0, 0.5], ["Sb", "2g", 0, 0.5, 0.8605]], "relaxed_in": "r²SCAN", "starting_structure": "a calculated one from the Alexandria database"}, "values": {"filled_shells": {"Cu 3d": {"electrons_per_atom": 9.8, "centre_eV": -3.08, "lower_mark_eV": -4.0, "upper_mark_eV": -2.0}, "Ag 4d": {"electrons_per_atom": 9.8, "centre_eV": -5.12, "lower_mark_eV": -5.6, "upper_mark_eV": -3.6}, "Sb 5s": {"electrons_per_atom": 1.8, "centre_eV": -9.53, "lower_mark_eV": -11.3, "upper_mark_eV": -4.0}, "Sb 5p": {"electrons_per_atom": 4.1, "centre_eV": -3.06, "lower_mark_eV": -5.7, "upper_mark_eV": -0.7}}, "states_at_the_fermi_level_per_eV_per_atom": 0.32, "mean_states_per_eV_per_atom_in_ranges_from_the_fermi_level": {"−1.5 to 0 eV": 0.46, "−0.3 to 0 eV": 0.34, "0 to 0.3 eV": 0.24, "0 to 1.5 eV": 0.16}, "shares_at_the_fermi_level_percent": {"Sb 5p": 61, "Cu 3d": 14, "Sr 4d": 12, "Sb 5s": 4, "Ag 4d": 3, "the rest": 6}, "states_at_the_fermi_level_per_eV_per_atom_of_its_element": {"Sr 4d": 0.19, "Cu 3d": 0.15, "Ag 4d": 0.096, "Sb 5s": 0.033, "Sb 5p": 0.49}}, "ground_state": {"method": "r²SCAN", "program": "our DFT code", "energy_above_hull_meV_per_atom": 16, "magnetic_order": "none"}, "notes_on_the_results": {"notes": ["Within 1.5 eV of the Fermi level the density of states, per eV and atom and averaged over about 0.1 eV, is highest (0.64) at −1.45 eV. Within 1.5 eV of the Fermi level it is lowest (0.096) at +0.75 eV."]}, "run_times": {"this_property": ["Our DFT code, r²SCAN single point with density of states, 2 runs (10 atoms, 256 k-points, 1,176-point k-mesh for the density of states): 41 to 53 s each on 16 vCPUs (AMD EPYC).", "Of these, the runs added for the analysis of the shells (methods run: r²SCAN) used 14 vCPU-minutes.", "Of these, the runs added for the analysis of the Fermi level (methods run: r²SCAN) used 11 vCPU-minutes.", "A calculation may also rest on runs that weren't added for it."]}}